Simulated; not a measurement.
{"formula": "C6H18Cl2N2O2Zn", "space_group": "P2_1", "property": "relaxed structure and formation energy", "method": {"name": "r²SCAN+rVV10", "program": "dft", "known_error": "On molecular and organic crystals with hydrogen in our tests, none with a Hubbard U, it put 14 formation energies 0.1 eV per atom below their measured enthalpies, and made volumes 5% too small, on average. Its competing phases and elements may have used any of our builds. Put on one zero, their energies agreed within 0.13 meV per atom in nine of ten, but about one magnetic run in fifty ended in another state."}, "notes": ["The hull is built from a list of measured and predicted phases of these elements, in the same method. Most of those were relaxed by a learned potential and then loosely by DFT, which in a few left the potential's cell as it was.", "The formation energy leaves out zero-point energy, which matters with so much hydrogen.", "The cohesive energy is relative to free atoms, and not to free molecules.", "An organic compound can lie far above the hull and still keep, since its bonds change only over high barriers.", "The groups are judged by their atoms' distances, and leave out bonds to metals.", "A label such as N1 counts that element's sites, in the structure's order.", "The formation energy is relative to N₂ molecules, H₂ molecules, hcp Zn, graphite, O₂ molecules and Cl₂ molecules.", "Our list of phases has no other structure of this formula, so none was compared.", "In a crystal of molecules, the gap in r²SCAN+rVV10 was typically 35 to 45% narrower than by G₀W₀ in our tests."], "values": {"formation_energy_eV_per_atom": -0.325, "energy_above_hull_meV_per_atom": 242, "cohesive_energy_eV_per_atom": 3.81, "band_gap_eV": 5.29, "gap_is_direct": true, "least_direct_gap_eV": 5.29, "density_g_per_cm3": 1.58, "volume_Å3_per_atom": 9.69, "magnetic_order": "none", "covalent_groups_of_non_metals_per_formula_unit": {"C3H9NO": 2}, "dimensions_of_bonding": 0, "is_polar": true, "nearest_neighbours_Å": {"H–C": 1.08, "N–O": 1.39, "Zn–O": 1.96, "Zn–Cl": 2.25}, "neighbours": {"N1 and N2": "1 O at 1.39 to 1.40 Å and 3 C at 1.49 Å", "H1, H2, H3, H4, H5, H6, H7, H8, H9, H10, H11, H12, H13, H14, H15, H16, H17 and H18": "1 C at 1.08 to 1.09 Å", "Zn": "2 O at 1.96 Å (109° apart) and 2 Cl at 2.25 and 2.26 Å [ZnO₂Cl₂ tetrahedron, angles 99 to 117°]", "C1, C2, C3, C4, C5 and C6": "3 H at 1.08 to 1.09 Å and 1 N at 1.49 Å", "O1 and O2": "1 N at 1.39 to 1.40 Å and 1 Zn at 1.96 Å (N–O–Zn 121 to 124°)", "Cl1 and Cl2": "1 Zn at 2.25 to 2.26 Å"}, "lowest_mixture_of_other_formulas": [{"formula": "NH4Cl", "space_group": "P-43m", "share_of_atoms": 0.387, "formation_energy_eV_per_atom": -0.706, "structure_is_from": "the Materials Project"}, {"formula": "CH4", "space_group": "I-43m", "share_of_atoms": 0.323, "formation_energy_eV_per_atom": -0.258, "structure_is_from": "the Materials Project"}, {"formula": "C", "share_of_atoms": 0.129}, {"formula": "H2O", "space_group": "R-3", "share_of_atoms": 0.097, "formation_energy_eV_per_atom": -1.067, "structure_is_from": "the Materials Project"}, {"formula": "ZnO", "space_group": "P6_3mc", "share_of_atoms": 0.065, "formation_energy_eV_per_atom": -1.665, "structure_is_from": "the Materials Project"}], "energy_above_that_mixture_meV_per_atom": 242}, "measured": ["Measured at an unlisted temperature: a = 6.558 Å, b = 10.383 Å, c = 9.756 Å and β = 109.13° (Jin et al., Acta Crystallographica C, 1992; COD 2001045). The relaxed volume is 4.3% smaller. In the measured cell, the relaxed fractional coordinates put every atom but H within 0.05 Å of its measured place, and every H within 0.20 Å. A measured place of H is often rough, above all where it was found with X-rays, which hardly see H and put it too near the atom that it is bonded to.", "Measured: volume 10.12 Å³/atom (diffraction)."], "structure": {"cell": {"a": 6.47, "b": 10.247, "c": 9.597, "beta": 109.22}, "sites": [["N", "2a", 0.0655, 0, 0.3265], ["N", "2a", 0.069, 0.5444, 0.1943], ["H", "2a", 0.0044, 0.681, 0.0241], ["H", "2a", 0.0206, 0.8675, 0.4793], ["H", "2a", 0.0268, 0.6555, 0.5625], ["H", "2a", 0.0379, 0.8968, 0.9671], ["H", "2a", 0.148, 0.89, 0.817], ["H", "2a", 0.1688, 0.6459, 0.7594], ["H", "2a", 0.176, 0.1307, 0.1984], ["H", "2a", 0.1999, 0.4128, 0.3682], ["H", "2a", 0.2159, 0.5666, 0.0293], ["H", "2a", 0.2309, 0.5336, 0.6368], ["H", "2a", 0.2261, 0.9878, 0.556], ["H", "2a", 0.2429, 1.0099, 0.9578], ["H", "2a", 0.267, 0.6959, 0.1636], ["H", "2a", 0.2777, 0.8552, 0.4471], ["H", "2a", 0.3271, 0.4092, 0.2277], ["H", "2a", 0.3252, 0.1357, 0.392], ["H", "2a", 0.3589, 0.0009, 0.2807], ["H", "2a", 0.3766, 0.543, 0.356], ["Zn", "2a", 0.2094, 0.268, 0.7955], ["C", "2a", 0.103, 0.5921, 0.6566], ["C", "2a", 0.1025, 0.9523, 0.8939], ["C", "2a", 0.1464, 0.6286, 0.0949], ["C", "2a", 0.1564, 0.9212, 0.4638], ["C", "2a", 0.2463, 0.073, 0.2976], ["C", "2a", 0.2583, 0.4709, 0.2941], ["O", "2a", 0.0163, 0.1194, 0.7161], ["O", "2a", 0.0285, 0.4208, 0.7961], ["Cl", "2a", 0.3836, 0.2775, 0.6265], ["Cl", "2a", 0.4257, 0.256, 0.0323]], "relaxed_in": "r²SCAN+rVV10", "before_relaxation": {"source": "a measured one from the Crystallography Open Database", "space_group": "P2_1", "cell": {"a": 6.558, "b": 10.383, "c": 9.756, "beta": 109.13}, "sites": [["N", "2a", 0.0642, 0, 0.3281], ["N", "2a", 0.066, 0.5465, 0.1919], ["H", "2a", 0.0263, 0.6772, 0.0317], ["H", "2a", 0.0365, 0.8767, 0.4773], ["H", "2a", 0.0449, 0.6459, 0.5738], ["H", "2a", 0.0464, 0.8983, 0.9523], ["H", "2a", 0.1449, 0.9063, 0.8262], ["H", "2a", 0.1666, 0.6391, 0.7413], ["H", "2a", 0.1838, 0.1226, 0.2111], ["H", "2a", 0.1958, 0.4233, 0.3551], ["H", "2a", 0.2114, 0.5789, 0.0398], ["H", "2a", 0.2123, 0.5357, 0.638], ["H", "2a", 0.2196, 0.9781, 0.5435], ["H", "2a", 0.2284, 0.9987, 0.9601], ["H", "2a", 0.2509, 0.6906, 0.1537], ["H", "2a", 0.2622, 0.8598, 0.4567], ["H", "2a", 0.3141, 0.4184, 0.2393], ["H", "2a", 0.3186, 0.13, 0.3765], ["H", "2a", 0.3436, 0.0111, 0.2843], ["H", "2a", 0.3605, 0.5316, 0.3516], ["Zn", "2a", 0.2091, 0.2689, 0.7954], ["C", "2a", 0.1036, 0.5892, 0.6549], ["C", "2a", 0.104, 0.9552, 0.8966], ["C", "2a", 0.1464, 0.6307, 0.0958], ["C", "2a", 0.1563, 0.9213, 0.4631], ["C", "2a", 0.2441, 0.0734, 0.2984], ["C", "2a", 0.2518, 0.4741, 0.2934], ["O", "2a", 0.0203, 0.1215, 0.7195], ["O", "2a", 0.0299, 0.4221, 0.7937], ["Cl", "2a", 0.38, 0.2798, 0.6272], ["Cl", "2a", 0.4207, 0.2583, 0.0298]]}}, "notes_on_the_results": {"notes": ["DFT reaches this structure both by itself and after a learned potential has taken the relaxation's first steps. No distortion of lower symmetry was looked for, except any that an order of spins or orbitals brings, so the crystal may be unstable against one.", "The strongest bonds, judged by their lengths, form separate ZnC₆O₂N₂H₁₈Cl₂ groups, and the shortest contact between those is H–H at 2.13 Å. Between atoms other than H it is C–O at 3.37 Å.", "The relaxed crystal is itself among the listed phases, and the Materials Project or the COD lists a sample in its space group.", "No moments survive from a start with parallel spins.", "The band gap is direct, at Γ."]}, "run_times": {"relaxation_and_ground_state": ["The learned potential PET-MAD, first guess at the structure, which DFT may not use (62 atoms): 43 s on 4 vCPUs (AMD EPYC).", "r²SCAN+rVV10 single point, 2 runs (62 atoms, 20 k-points, spin-polarised): 12 to 20 s each on 16 vCPUs (AMD EPYC).", "r²SCAN+rVV10 relaxation, 4 runs (62 atoms): from 18 s (12 k-points, 7 steps) to 38 s (20 k-points, 10 steps) on 16 vCPUs (AMD EPYC), summing to 1.8 min.", "r²SCAN+rVV10 single point with band energies, 2 runs (62 atoms, 20 k-points): 11 s (bands at 5 k-points) and 36 s (bands at 65 k-points) on 16 vCPUs (AMD EPYC).", "Together these used 52 vCPU-minutes."]}}